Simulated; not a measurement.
{"formula": "La4Re6O19", "space_group": "I23", "property": "magnetic moments under pressure", "method": {"name": "r²SCAN, from cells of slightly less and more volume with the shape and atoms relaxed, at 0 K", "program": "dft", "known_error": "In our tests of r²SCAN on three strongly magnetic metals, the net moment's fall with pressure was within 12% of the measured one in two of them, but three times too small in YFe₂, and in 29 crystals whose d ln m/d ln V was 1 or more, another meta-GGA found no magnetic order in half, and typically differed by a factor of two in the rest."}, "notes": ["The values leave out spin–orbit coupling.", "The remaining notes are on the crystal's structure and ground state.", "Without a U, r²SCAN can turn an insulating oxide or halide with moments into a metal.", "The magnetic orders were compared without spin–orbit coupling, which is strong on Re, and can change which is lowest.", "r²SCAN can give a metal moments that are too large, or that the real one lacks, and can choose the wrong order."], "structure": {"cell": {"a": 9.054}, "sites": [["La", "8c", 0.1586, 0.1586, 0.1586], ["Re", "12e", 0.3676, 0.5, 0], ["O", "2a", 0, 0, 0], ["O", "12d", 0.3225, 0, 0], ["O", "24f", 0.0198, 0.3436, 0.7161]], "relaxed_in": "r²SCAN", "starting_structure": "a calculated one from the Materials Project"}, "values": {"log_moment_slope_with_log_volume": 3.64, "hydrostatic_bulk_modulus_GPa": 133}, "ground_state": {"method": "r²SCAN", "program": "dft", "energy_above_hull_meV_per_atom": 0, "magnetic_order": "antiferromagnetic"}, "notes_on_the_results": {"notes": ["With 2% less and more volume (steps of 0.02 in ln V), and the shape and atoms relaxed, in the same magnetic order, the pressure changes by +2.75 and −2.56 GPa, which is a bulk modulus of 133 GPa.", "The integral of the spin density's size, which is 0.15 μB per atom, changes by −6.30% when squeezed and by +8.25% when stretched, so d ln m/d ln V is 3.64."]}, "run_times": {"this_property": ["r²SCAN relaxation in a fixed cell, 5 runs (29 atoms, 256 k-points, spin-polarised): from 2.6 min (4 steps) to 6.7 min (6 steps) on 16 vCPUs (AMD EPYC), summing to 20 min."]}}